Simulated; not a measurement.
{"formula": "BaSi2O5", "space_group": "Pnma", "property": "point defect", "of": {"defect": "Cl on O's site", "site": ["O", "8d", 0.0865, 0.0374, 0.7618]}, "method": {"name": "r²SCAN supercell at one k-point, searched from several starting structures in PBEsol, relaxed in VASP, given its energies by single points in our DFT code, corrected for its size, and set against HSE06's band edges", "program": "VASP 6.6.1 for the supercells' structures, with our DFT code for their energies, our DFT code for the band edges and the permittivity, and pydefect 0.10.1 for the correction", "known_error": "Twenty donors' levels were 0.15 eV from measured ones on average, but the seven deeper than 0.1 eV were 0.4 off and the worst 1.4; formation energies were 0.5 eV off for Schottky and Frenkel pairs, nearly all in halides, and a like calculation of neutral oxygen vacancies was 0.8 eV off. All those tests but the oxygen vacancies' had VASP's energies for the supercells, and not our DFT code's. The cells weren't relaxed again in our DFT code, which would usually change the energies only slightly."}, "notes": ["The remaining notes are on the crystal's structure and ground state.", "The gap in r²SCAN is typically 20 to 30% too narrow, by our tests."], "structure": {"cell": {"a": 13.56, "b": 7.699, "c": 4.632}, "sites": [["Ba", "4c", 0.0437, 0.25, 0.2155], ["Si", "8d", 0.1834, 0.5481, 0.6378], ["O", "4c", 0.3383, 0.25, 0.0446], ["O", "8d", 0.0865, 0.0374, 0.7618], ["O", "8d", 0.219, 0.0541, 0.3458]], "relaxed_in": "r²SCAN", "starting_structure": "a measured one from the Crystallography Open Database"}, "values": {"host_band_gap_eV": 6.6, "stable_charges": [1, -1], "transition_levels": [{"charges": "+1/-1", "above_valence_band_eV": 4.87, "below_conduction_band_eV": 1.73}], "formation_energy_with_fermi_level_at_valence_band_top_eV": {"+1": -2.27, "0": 3.11, "-1": 7.47}, "formation_energy_with_fermi_level_in_mid_gap_eV": 1.03, "growth_for_these_energies": {"favours_the_defect": "most", "chemical_potentials_from_elements_at_0_K_eV": {"Cl": -3.06, "O": -4.53}, "in_equilibrium_with": ["elemental Si", "solid SiO₂ from the Materials Project", "solid BaCl₂ from the Materials Project"]}}, "ground_state": {"method": "r²SCAN", "program": "our DFT code", "energy_above_hull_meV_per_atom": 0, "magnetic_order": "none"}, "notes_on_the_results": {"notes": ["Charges from +1 to −1 were calculated, in a supercell of 128 atoms whose images lie 12.0 Å apart. There, at one mean-value k-point, away from Γ, VASP relaxed eleven defect structures with PBEsol, and then, with r²SCAN, the best at each charge that the defect held. A relaxation stops, often at its first step in the second functional, once it is predicted to gain under 4 meV more in the first or 8 meV in the second, and that gain is counted. One that runs out of steps may have up to 50 meV left. The size correction (after Kumagai and Oba) uses a static permittivity of 6.4 to 8.4 by axis. Of three sites it is on the one that is lowest at a charge of +1, by 1.63 and 2.12 eV in PBEsol. Its other charges were started only there, and on another site its levels may differ.", "Aligned by the mean electrostatic potential, HSE06's valence-band top lies 0.82 eV below r²SCAN's, and its conduction-band bottom 0.31 eV above r²SCAN's, whose gap is 5.47 eV with the supercell's settings. Unless it is said below, a deep level stays put while those edges move, so its depth changes by that edge's shift.", "The formation energies and levels are from single points in our DFT code with r²SCAN, at the same k-point, on the structures that VASP relaxed: the perfect cell's and the defect's at charges of +1, 0 and −1. The elements' energies are our DFT code's too, as the chemical potentials are. The structures, the spins and the orbitals that decide which states count are VASP's. So are r²SCAN's own gap and band edges above.", "The level (+1/−1) takes more than one electron at once (negative U), and there the charge 0 lies 0.51 eV higher.", "At a charge of +1, it has 1 Si at 2.06 Å and 1 Ba at 3.01 Å, where O had 1 Si at 1.58 Å and 1 Ba at 2.73 Å. At a charge of −1, it has 5 O at 2.68 to 3.18 Å, 3 Ba at 2.83 to 3.22 Å and 2 Si at 2.91 to 3.22 Å, where O had 1 Si at 1.58 Å, 3 Ba at 2.73 to 3.07 Å and 1 O at 3.27 Å (of which 1 Si is now 3.75 Å away), and lies 2.3 Å off the site, and one O atom has moved 0.7 Å away from the defect's site.", "Cl₂ and O₂ are taken as no richer than at 1000 K and 1 bar, and all else is at 0 K. With the Fermi level less than 2.27 eV above the valence-band top its energy is below zero, so it would form until it had pushed the Fermi level back.", "At a charge of −1 it has moved so far that it is really an interstitial beside a vacancy. Only the nearest neighbours are listed, so longer bonds may be left out. HSE06 often makes so wide a gap too narrow, by a few tenths of an eV or, in the widest, by over 2 eV, so levels may lie further from one edge or both than is given, and one just inside the true gap may be missed. The edges' error also passes into the formation energies of charged states, and of those with a shallow or localised carrier."]}, "run_times": {"this_property": ["Our DFT code, r²SCAN single point, 5 runs: from 16 s (32 atoms, 24 k-points) to 4.8 min (128 atoms, 1 k-point, spin-polarised) on 4 vCPUs, summing to 10 min.", "Our DFT code, HSE06 single point with band energies (32 atoms, 18 k-points, bands at 1 k-point): 2.4 min on 16 vCPUs (AMD EPYC).", "Our DFT code, r²SCAN single point with band energies (32 atoms, 48 k-points, bands at 4 k-points): 11 s on 16 vCPUs (AMD EPYC).", "Our DFT code, r²SCAN DFPT Γ-point phonons, permittivity and Born charges with their ground state (32 atoms, 24 k-points, further k-points of its own for the field's response): 73 s on 16 vCPUs (AMD EPYC).", "pydefect, finite-size charge corrections, 10 runs: 2 to 5 s each on 4 vCPUs, summing to 34 s.", "Its runs, timed or not, include those on the perfect crystal, and any on an element, but not those behind its hull of competing phases."]}}